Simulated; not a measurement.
{"step": "Co(CO)2* → Co(CO)* + CO*", "covered_by": "SiCl*, 10 in the cell, or 8.5 a nm²", "face": "CoSi(100)", "about": "Part of a network of reactions for the thermal atomic layer deposition of CoSi on itself. The slab was cut from the crystal at rev-vdW-DF2's lattice (a = 4.419 Å), and is 7.5 Å thick, with its lowest 50% of atoms held and Co and Si outermost. In rev-vdW-DF2 it had the lowest surface energy, by only 1 to 3%, of 29 endings of 6 low-index faces that aren't polar, each in its smallest cell, at chemical potentials midway between those of the film's equilibria with its two neighbouring solids. In rev-vdW-DF2's tests of this slab with Cl, CO and an adatom, a finer k-mesh than the energies' moved an energy of adsorption by up to 0.008 eV (0.5%), a wider cell (where the site was the same) by 0.005 eV (0.3%), and more held layers by 0.01 eV (0.7%), where the percentages are of those energies' mean size. The clean slab has no moment in rev-vdW-DF2, but r²SCAN+rVV10 has a magnetic state that is 20 meV an atom lower, which isn't used.", "method": "Plane-wave PAW DFT in our DFT code. rev-vdW-DF2 made the structures and vibrations, from starts that learned potentials proposed, and r²SCAN+rVV10, optB88-vdW and RPBE are single points on those structures. optB88-vdW is close kin to rev-vdW-DF2, so their agreement shows little. RPBE has no dispersion, so it binds large fragments too weakly, to the slab and to each other. A star marks what is adsorbed. Energies are electronic, with no zero-point energy unless they say so. PET-MAD ran with D3 dispersion. The slab is Co48Si48, with its lowest 48 atoms held, in a cell of 1.17 nm² by 25 Å, with a dipole correction. Its k-mesh is 2×2 shifted for structures and 3×3 for energies, which are extrapolated from a Gaussian smearing of 0.2 eV. Each energy had a search for lower electronic states. rev-vdW-DF2's also tested for a magnet, and the other methods have spin only where it found one. In a bond or a structure the slab's atoms are marked (s) and the layer's (l), and z is from the slab's highest atom under the layer alone. Atoms count as bonded within 1.22 times the sum of their covalent radii plus 0.1 Å, and hollows of different stacking aren't told apart. Wavenumbers are with the slab held still, so by the reduced mass the stretch of a bond to one of its atoms is too low, by up to about half where that atom is much the lighter. The layer is held still too, so the stretch of a heavy atom's bond to one of its light atoms can be several times too low. The layer's copies are spectators, and whatever the equation names is added to them. Every structure has that same count, which stay whole on the slab but are arranged anew, and its energy is taken against the layer alone, as its own search arranged it, which needn't be the lowest way. What is added can squeeze the spectators into the rest of a small cell, which can cost more than on a wide face at this coverage. Only a metal atom that is added, bare or in a complex, may bond to spectators, and not if one of its ligands is their like. Any other bond to one counts as another species, and so as another step. Whether such a layer would form, or last at a process's temperature, isn't tested here. Each reactant and product is at its lowest found, in a cell of its own with the whole layer.", "the_layer_alone_in_rev-vdW-DF2": {"copies_by_their_bonds": {"Si to 2 Co and 3 Si": 4, "Si to 1 Co and 1 Si": 3, "Si to 2 Co and 2 Si": 2, "Si to 1 Co and 2 Si": 1}, "contacts_of_bonding_length_between_copies": {"Si–Si": 7}}, "search": "The learned potential PET-MAD began 18 scans and 40 guesses with the bonds half made, tried tops in 112 further arrangements of the spectators, and refined the lowest. DFT tried 2 of its lowest paths, and a lower one may exist. Moves between sites, of the spectators too, are taken to be faster than the step.", "known_errors": ["Against 15 barriers of small molecules on Ru, Rh, Ir and NiAl, derived from measurements (three are those of functionals that match molecular beams, one of them RPBE), the mean absolute error was 0.41 eV (46% of the mean size) in rev-vdW-DF2, 0.50 (55%) in r²SCAN+rVV10, 0.35 (39%) in optB88-vdW and 0.16 (18%) in RPBE. On average rev-vdW-DF2 put the 7 from the gas 0.56 eV (77%) too low, the 5 splittings on the surface 0.29 eV (31%) too low and the 3 recombinations 0.28 eV (22%) too high. In rev-vdW-DF2, 29 differences between them of over 0.2 eV (0.87 on average) were 58% off, and 86% had the right sign. So rev-vdW-DF2 missed our pass mark (0.2 eV and 25%, with differences under 50% off and 85% right in sign). RPBE met it. Trends between faces are barely tested. No measured case had a halogen, a precursor or a large ligand, or was on Mo or a silicide.", "In all 26 whole reactions that were checked against tabulated enthalpies (of metal halides, carbonyls and RuO₄), all four methods put the way from the gaseous precursor to the film too far uphill, by a mean 1.6 to 1.9 eV a molecule (47% to 57% of the mean size). Their spread doesn't show this error, and how it's shared among the steps is unknown.", "That check is of clean faces. Among spectators only two values were checked, water's binding among O on Ru and CO's barrier to burning among O on Rh (with 0.44 of a layer, against the measured 0.5), and the mean absolute error was 0.18 eV (20% of the mean size) in rev-vdW-DF2, 0.33 (37%) in r²SCAN+rVV10, 0.18 (21%) in optB88-vdW and 0.27 (30%) in RPBE. These are too few for a pass.", "A lower arrangement may exist. A fragment that is no step's reactant has seldom had such a start.", "It found one for 1 of the 2 that had none.", "In 14 random cases with no spin in the narrower cells, VASP's r²SCAN+rVV10 gave the saddles' heights over their two ends within 0.008 eV of this program's on average (1.0% of their mean size), and 0.04 eV at worst."], "outcome": "On the lowest proposed path DFT couldn't converge this step's saddle, so the barrier is only an estimate, which may be too high or too low. The top is no stationary point: DFT relaxed it with its reacting coordinates held where PET-MAD's path was highest, and with springs on any other bond within the adsorbate that was about to part. ", "top_above_the_reactants_eV": {"clean": {"r²SCAN+rVV10": 0.36, "optB88-vdW": 0.35, "RPBE": 0.32}}, "top_above_the_products_eV": {"clean": {"r²SCAN+rVV10": 0.31, "optB88-vdW": 0.25, "RPBE": 0.28}}, "reaction_energy_eV": {"covered": {"rev-vdW-DF2": -1.08, "r²SCAN+rVV10": -1.2, "optB88-vdW": -1.04, "RPBE": -1.06, "range": "0.16 eV, 15% of their mean size (0.16 eV without RPBE)", "signs": "agree"}, "clean": {"rev-vdW-DF2": 0.09, "r²SCAN+rVV10": 0.05, "optB88-vdW": 0.11, "RPBE": 0.04}}, "in_rev-vdW-DF2": {"apart": {"Co(CO)2*": "Co to 3 Co and 2 Si; C to 1 Co; Co to a spectator's Si", "Co(CO)*": "Co to 3 Co and 2 Si; Co to a spectator's Si (×2)", "CO*": "C to 1 Co"}, "at_the_top": {"bonds_to_the_slab_Å": {"Co1–Si(s)": [2.25], "Co1–Co(s)": [2.63, 2.69], "C4–Co(s)": [1.78]}, "own_bonds_Å": {"Co1–C2": 1.76, "C2–O3": 1.15, "C4–O5": 1.16}, "bader_charge_e": -0.58, "bader_charges_e": {"Co1": -0.11, "C2": 0.89, "O3": -1.09, "C4": 0.84, "O5": -1.11}, "work_function_eV": {"the_layer_alone": 5.46, "with_it": 5.63}, "wavenumbers_cm-1": "81 101 109 135 187 198 229 344 417 438 461 490 524 1916 2005", "to_the_nearest_spectators_Å": ["Co1–Si(l) 2.18", "Co1–Si(l) 2.36", "C4–Cl(l) 3.09"]}}, "notes": ["The clean face's top is no saddle."], "doubts": ["Some of these results are doubtful; see the notes after them."], "notes_on_the_results": {"doubts": ["Co(CO)* on the clean face has a moment, but r²SCAN+rVV10 would make the whole slab a magnet. So that method ran without spin, and its energy includes rev-vdW-DF2's change with spin, of -0.05 eV.", "The clean face's top has a moment, but r²SCAN+rVV10 would make the whole slab a magnet. So that method ran without spin, and its energy includes rev-vdW-DF2's change with spin, of -0.00 eV."]}, "run_times": ["a search for a fragment's layers with the learned potential PET-MAD (132 atoms): 4,840 s on 16 vCPUs (AMD EPYC).", "anneals by molecular dynamics, and relaxations with a learned potential, and not DFT (116 atoms): 110 s on one shared H100.", "relaxations with a learned potential, and not DFT (116 atoms): 1 s on one shared H100.", "rev-vdW-DF2 relaxation of a slab in our DFT code, 5 runs (116 atoms): 95 to 197 s each on 16 vCPUs (AMD EPYC).", "rev-vdW-DF2 single point on a slab in our DFT code, with a search for lower electronic states, 3 runs (116 to 121 atoms): 109 to 837 s each on 16 vCPUs (AMD EPYC, Intel Xeon).", "a search for a fragment's poses with the learned potential PET-MAD (101 atoms): 1,404 s on 16 vCPUs (AMD EPYC).", "a search for a step's saddles with the learned potential PET-MAD, 2 runs (101 to 121 atoms): 2,056 to 2,148 s each on 16 vCPUs (AMD EPYC, Intel Xeon).", "a search for a fragment's poses among spectators with the learned potential PET-MAD (121 atoms): 998 s on 16 vCPUs (Intel Xeon).", "rev-vdW-DF2 search for a saddle and its ends in our DFT code, with the learned potential PET-MAD choosing the steps (121 atoms): 7,395 s on 16 vCPUs (Intel Xeon).", "r²SCAN+rVV10 single point on a slab in our DFT code, with a search for lower electronic states, 2 runs (116 to 121 atoms): 223 to 379 s each on 16 vCPUs (AMD EPYC, Intel Xeon).", "optB88-vdW single point on a slab in our DFT code, with a search for lower electronic states, 2 runs (116 to 121 atoms): 80 to 87 s each on 16 vCPUs (AMD EPYC, Intel Xeon).", "RPBE single point on a slab in our DFT code, with a search for lower electronic states, 2 runs (116 to 121 atoms): 73 to 224 s each on 16 vCPUs (AMD EPYC, Intel Xeon).", "rev-vdW-DF2 force constants of an adsorbate by finite differences in our DFT code (121 atoms): 1,097 s on 16 vCPUs (AMD EPYC)."]}